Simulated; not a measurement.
{"formula": "InAl3(BO3)4", "space_group": "R32", "property": "effective masses", "method": {"name": "r²SCAN without spin–orbit coupling or phonons, as the bare bands' conductivity masses, averaged over each edge's carriers at 300 K", "program": "The DFT code and BoltzTraP2 26.3.1", "known_error": "We have no test on bands as narrow as its holes', whose masses depend strongly on the functional, and whose real carriers often hop as small polarons, while in our tests the electrons' masses of 12 semiconductors were 8% off HSE06's."}, "notes": ["A carrier's mass is the harmonic mean over directions.", "The distance to the next band is the least at one k-point, among the states within 0.1 eV of the edge.", "Values are capped at 50 mₑ. A heavier mass is only rough, and the interpolation's noise can make it far too light.", "Coordinates of k are in the reciprocal axes of the conventional cell.", "The remaining notes are on the crystal's structure and ground state.", "The gap in r²SCAN is typically 20 to 30% too narrow, by our tests."], "structure": {"cell": {"a": 9.249, "c": 7.129}, "sites": [["In", "3a", 0, 0, 0], ["Al", "9d", 0.556, 0, 0], ["B", "3b", 0, 0, 0.5], ["B", "9e", 0.446, 0, 0.5], ["O", "9e", 0.5932, 0, 0.5], ["O", "9e", 0.8513, 0, 0.5], ["O", "18f", 0.0324, 0.2145, 0.1828]], "relaxed_in": "r²SCAN", "starting_structure": "a calculated one from the Alexandria database"}, "values": {"electron_mass_mₑ": 0.59, "electron_masses_by_direction_mₑ": {"in the ab plane": 0.57, "along c": 0.65}, "electron_density_of_states_mass_mₑ": 0.58, "effective_density_of_conduction_states_at_300_K_per_cm3": 1.1e+19, "conduction_bottom_at": "Γ", "distance_to_the_next_conduction_band_eV": 4.19, "hole_mass_mₑ": 11, "hole_masses_by_direction_mₑ": {"in the ab plane": 7.2, "along c": "over 50"}, "hole_density_of_states_mass_mₑ": 26, "effective_density_of_valence_states_at_300_K_per_cm3": 3.4e+21, "valence_top_at": "near k = (0.36, 0.29, 0.5)", "distance_to_the_next_valence_band_eV": 0.0}, "ground_state": {"method": "r²SCAN", "program": "dft", "energy_above_hull_meV_per_atom": 10, "magnetic_order": "none"}, "notes_on_the_results": {"notes": ["Holes, whose edge lies at a point near k = (0.36, 0.29, 0.5): 7.15 mₑ in the ab plane and 240 along c, with a harmonic mean of 10.6. Their density-of-states mass, with all bands and valleys, is 26.5 mₑ. At the edge's own wavevector, the next band lies 0.41 eV lower. Among the states within 0.1 eV of the edge, that vertical distance falls to zero."]}, "run_times": {"this_property": ["r²SCAN single point with band energies, 3 runs (20 atoms, 4×4×4 k-mesh): from 11 s (bands at 1 k-point) to 22 s (bands at 53 k-points) on 4 vCPUs (AMD EPYC), summing to 53 s.", "r²SCAN single point with band energies, 3 runs (20 atoms, 4×4×4 k-mesh): from 15 s to 28 s (both of those: bands at 320 k-points) on 16 vCPUs (AMD EPYC), summing to 62 s.", "BoltzTraP2, band interpolation and Boltzmann transport (20 atoms, 5 bands, 328 irreducible k-points): 5 s on 4 vCPUs (AMD EPYC).", "Together these used 20 vCPU-minutes."]}}